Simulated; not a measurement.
{"formula": "SrGa2As2O7", "space_group": "R32", "property": "point defect", "of": {"defect": "Si on Ga's site"}, "method": {"name": "HSE06 supercell at one k-point, with the atoms held where r²SCAN left them after a search in PBEsol, and corrected for its size", "program": "VASP 6.6.1, with our DFT code for the band gap and the permittivities, and pydefect 0.10.1 for the correction"}, "notes": ["Charges from +1 to −1 were calculated, in a supercell of 48 atoms whose images lie 10.1 Å apart. There, at one mean-value k-point, away from Γ, VASP relaxed eleven defect structures with PBEsol, and then, with r²SCAN, the best at each charge that the defect held. A relaxation stops, often at its first step in the second functional, once it is predicted to gain under 4 meV more in the first or 8 meV in the second, and that gain is counted. One that runs out of steps may have up to 50 meV left. The size correction (after Kumagai and Oba) uses a static permittivity of 5.5 to 11.3 by axis.", "Only the nearest neighbours are listed, so longer bonds may be left out.", "The remaining notes are on the crystal's structure and ground state.", "The gap in r²SCAN is typically 20 to 30% too narrow, by our tests."], "caution": "Some of these results are doubtful; see the notes after them.", "values": {"host_band_gap_eV": 5.38, "stable_charges": null, "transition_levels": [{"charges": "+1/-1", "above_valence_band_eV": null, "below_conduction_band_eV": null}]}, "structure": {"cell": {"a": 5.26, "c": 24.33}, "sites": [["Sr", "3a", 0, 0, 0], ["Ga", "6c", 0, 0, 0.4275], ["As", "6c", 0, 0, 0.231], ["O", "3b", 0, 0, 0.5], ["O", "18f", 0.0209, 0.4006, 0.9353]], "relaxed_in": "r²SCAN", "starting_structure": "a calculated one from the Open Quantum Materials Database"}, "ground_state": {"method": "r²SCAN", "program": "our DFT code", "energy_above_hull_meV_per_atom": 10, "magnetic_order": "none"}, "notes_on_the_results": {"notes": ["The perfect crystal gains by a distortion that a defect or a carrier set off in another calculation, so it is probably unstable at 0 K, and these numbers are for the undistorted form.", "VASP then ran HSE06 on three of the defect's structures and on the perfect cell, with the atoms held. Those are the states that were stable in r²SCAN or might become so, and the hybrid hasn't tested any other charge. The valence-band top is the perfect cell's highest level, moved by r²SCAN's step from its k-point to the true top, and the gap of 5.4 eV is HSE06's by our DFT code.", "The study in r²SCAN has these doubts. At a charge of −1, but for the move of the conduction-band bottom to HSE06's, electrons are bound hardly more deeply than in the perfect crystal, if at all, and may lie on the host. So that charge isn't counted. Whether a charge more negative than +1 is stable isn't known, since that turns on an energy that this method can't give. The hybrid ran only on its structures, so a level beside a charge of −1 isn't settled here either.", "As the Fermi level rises through the gap, the defect's charge seems to go from +1 to −1. (+1/−1) isn't settled, and came out 4.14 eV above the valence-band top and 1.24 eV below the conduction-band bottom. It takes more than one electron at once, but there the charge 0 lies 0.06 eV higher, so near that a negative U isn't shown.", "Counting from the valence-band top, the study from r²SCAN's energies, in the same gap, has (+1/−1) at 3.99 eV. Not all of that study's levels are settled.", "At a charge of +1, it has 4 O at 1.59 to 1.65 Å, where Ga had 4 O at 1.76 to 1.86 Å. At a charge of −1, it has 4 O at 1.57 to 1.69 Å, where Ga had 4 O at 1.76 to 1.86 Å, and one O atom has moved 0.7 Å off its site.", "At a charge of −1 at least one starting structure didn't settle, or rearranged the whole cell, and is left out.", "HSE06 often makes so wide a gap too narrow, by a few tenths of an eV or, in the widest, by over 2 eV, so levels may lie further from one edge or both than is given, and one just inside the true gap may be missed."], "on_the_method": {"known_error": "Twenty donors' levels were 0.13 eV from measured ones on average, but the eight deeper than 0.1 eV were 0.3 off and the worst 1.2."}}, "run_times": {"this_property": ["Our DFT code, r²SCAN single point (12 atoms, 49 k-points): 8 s on 4 vCPUs (AMD EPYC).", "Our DFT code, HSE06 single point with band energies (12 atoms, 36 k-points, bands at 2 k-points): 37 s on 16 vCPUs (AMD EPYC).", "Our DFT code, r²SCAN single point with band energies (12 atoms, 108 k-points, bands at 4 k-points): 11 s on 4 vCPUs (AMD EPYC).", "Our DFT code, r²SCAN DFPT Γ-point phonons, permittivity and Born charges with their ground state (12 atoms, 49 k-points, further k-points of its own for the field's response): 16 s on 16 vCPUs (AMD EPYC).", "pydefect, finite-size charge corrections, 12 runs: 3 s each on 4 vCPUs (AMD EPYC), summing to 36 s.", "Its runs, timed or not, include those on the perfect crystal, and the semilocal search for the defect's structures."]}}